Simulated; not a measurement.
{"formula": "Ca2PbOsO6", "space_group": "R3", "property": "plasma frequency and Fermi velocity", "method": {"name": "r²SCAN", "program": "The DFT code and BoltzTraP2 26.3.1", "known_error": "In our tests on 28 metals, its plasma frequencies missed the measured ones by 13% in the median and were mostly too high, most of all in the magnets Fe and FeSn, at 1.7 and 2.6 times the measured."}, "notes": ["BoltzTraP2 interpolated the bands from 690 irreducible k-points. The sums over the Fermi surface are at 300 K, without spin–orbit coupling. The plasma frequency is Drude's, unscreened. All electrons are taken to have one mean free path λ, which isn't calculated. Correlations that make electrons heavier are left out.", "These are the figures of the magnetic order that is given, and can change much with that order.", "The remaining notes are on the crystal's structure and ground state.", "Without a U, r²SCAN can turn an insulating oxide or halide with moments into a metal.", "The magnetic orders were compared without spin–orbit coupling, which is strong on Os, and can change which is lowest.", "r²SCAN can give a metal moments that are too large, or that the real one lacks, and can choose the wrong order."], "caution": "The crystal's structure or ground state is in some doubt; see the notes after the results.", "values": {"plasma_frequency_eV": 0.96, "rms_fermi_velocity_1e5_m_per_s": 1.19, "resistivity_times_mean_free_path_1e-16_ohm_m2": 68.3, "lowest_plasma_frequency_eV": 0.93, "highest_plasma_frequency_eV": 1.01, "resistivity_times_mean_free_path_along_best_axis_1e-16_ohm_m2": 68.0, "resistivity_times_mean_free_path_along_worst_axis_1e-16_ohm_m2": 68.4, "spin_polarisation_of_current_percent": 100}, "structure": {"cell": {"a": 5.704, "c": 15.342}, "sites": [["Ca", "3a", 0, 0, 0], ["Ca", "3a", 0, 0, 0.4863], ["Pb", "3a", 0, 0, 0.2187], ["Os", "3a", 0, 0, 0.6915], ["O", "9b", 0.0041, 0.7342, 0.6083], ["O", "9b", 0.0138, 0.2924, 0.7537]], "relaxed_in": "r²SCAN", "starting_structure": "a calculated one from the Alexandria database"}, "ground_state": {"method": "r²SCAN", "program": "dft", "energy_above_hull_meV_per_atom": 65, "magnetic_order": "ferromagnetic"}, "notes_on_the_results": {"notes": ["The plasma frequency is 0.93 eV in the ab plane and 1.01 along c, with a root mean square of 0.96.", "The resistivity times λ is 68.4 × 10⁻¹⁶ Ω m² in the ab plane and 68.0 along c, with a harmonic mean of 68.3.", "The mean plasma frequency is 0.96 eV for the majority spin and 0.00 eV for the minority spin, which add in squares. In these sums the two spins have 0.36 and 0.00 states per eV and atom. With one relaxation time, the current's spin polarisation is 100%, in favour of the majority spin.", "The remaining notes are on the crystal's structure and ground state.", "The Os ions lie on a symmetry axis and, by a rough count from the net moment, may have their d level partly filled. Uniform strains that split it led to no clearly lower state, but no run started from a Jahn–Teller distortion that alternates from ion to ion. So r²SCAN could have missed a gap that needs such a distortion, or an order of the orbitals or charges."]}, "run_times": {"this_property": ["r²SCAN single point with band energies, 5 runs (10 atoms, 9×9×9 k-mesh, spin-polarised): from 30 s (bands at 90 k-points) to 70 s (bands at 320 k-points) on 16 vCPUs (Intel Xeon), summing to 4.4 min.", "BoltzTraP2, band interpolation and Boltzmann transport, 3 runs (10 atoms, 3 bands): from 3 s (90 irreducible k-points) to 6 s (690 irreducible k-points) on 4 vCPUs (AMD EPYC), summing to 13 s.", "Together these used 71 vCPU-minutes."]}}